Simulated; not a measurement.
{"formula": "LaZn2Al3", "space_group": "P6/mmm", "property": "plasma frequency and Fermi velocity", "method": {"name": "r²SCAN", "program": "The DFT code and BoltzTraP2 26.3.1", "known_error": "In our tests on 28 metals, its plasma frequencies missed the measured ones by 13% in the median and were mostly too high, most of all in the magnets Fe and FeSn, at 1.7 and 2.6 times the measured."}, "notes": ["BoltzTraP2 interpolated the bands from 2484 irreducible k-points. The sums over the Fermi surface are at 300 K, without spin–orbit coupling. The plasma frequency is Drude's, unscreened. All electrons are taken to have one mean free path λ, which isn't calculated. Correlations that make electrons heavier are left out."], "structure": {"cell": {"a": 5.611, "c": 4.184}, "sites": [["La", "1a", 0, 0, 0], ["Zn", "2c", "1/3", "2/3", 0], ["Al", "3g", 0.5, 0, 0.5]], "relaxed_in": "r²SCAN", "starting_structure": "a calculated one from the Alexandria database"}, "values": {"plasma_frequency_eV": 5.94, "rms_fermi_velocity_1e5_m_per_s": 7.12, "resistivity_times_mean_free_path_1e-16_ohm_m2": 10.7, "lowest_plasma_frequency_eV": 5.78, "highest_plasma_frequency_eV": 6.02, "resistivity_times_mean_free_path_along_best_axis_1e-16_ohm_m2": 10.6, "resistivity_times_mean_free_path_along_worst_axis_1e-16_ohm_m2": 11.0}, "ground_state": {"method": "r²SCAN", "program": "dft", "energy_above_hull_meV_per_atom": 58, "magnetic_order": "none"}, "notes_on_the_results": {"notes": ["The plasma frequency is 6.02 eV in the ab plane and 5.78 along c, with a root mean square of 5.94. On their own k-mesh, these sums have 0.51 states per eV and atom at the Fermi level.", "The resistivity times λ is 10.6 × 10⁻¹⁶ Ω m² in the ab plane and 11.0 along c, with a harmonic mean of 10.7."]}, "run_times": {"this_property": ["r²SCAN single point with band energies, 2 runs (6 atoms, 490 k-points): 9 s (bands at 171 k-points) and 10 s (bands at 72 k-points) on 4 vCPUs (AMD EPYC).", "r²SCAN single point with band energies, 7 runs (6 atoms, 490 k-points): from 5 s (bands at 396 k-points) to 17 s (bands at 2,484 k-points) on 16 vCPUs (AMD EPYC), summing to 57 s.", "BoltzTraP2, band interpolation and Boltzmann transport, 5 runs (6 atoms, 4 bands): from 11 s (72 irreducible k-points) to 72 s (2,484 irreducible k-points) on 4 vCPUs (Intel Xeon), summing to 2.1 min.", "Together these used 25 vCPU-minutes."]}}